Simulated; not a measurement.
{"formula": "Cs2S2", "space_group": "P4_12_12", "property": "electric field gradients and quadrupole couplings", "method": {"name": "r²SCAN+rVV10", "program": "dft", "known_error": "In our tests on 74 crystals, 83 quadrupole couplings of various elements lay typically 10% from the measured ones, and within 25% four times in five, though small ones can be far off."}, "notes": ["The gradients are for atoms at rest. Vzz is the tensor's principal value of largest size. A coupling is the size of eQVzz/h, for the isotope's tabulated quadrupole moment Q (Stone, IAEA, INDC(NDS)-0833, 2021).", "The remaining notes are on the crystal's structure and ground state.", "The gap in r²SCAN+rVV10 is typically 20 to 30% too narrow, by our tests."], "caution": "Some of these results are doubtful; see the notes after them.", "values": {"sites": {"Cs": {"Vzz_1e21_V_per_m2": -5.9, "asymmetry": 0.94, "isotope": "133Cs", "quadrupole_coupling_size_MHz": 0.489, "highest_NQR_line_MHz": 0.095}, "S": {"Vzz_1e21_V_per_m2": 27.3, "asymmetry": 0.05, "Vzz_axis": "towards a neighbouring S", "isotope": "33S", "quadrupole_coupling_size_MHz": 45.8, "highest_NQR_line_MHz": 22.9}}}, "structure": {"cell": {"a": 6.277, "c": 16.691}, "sites": [["Cs", "8b", 0.0113, 0.3102, 0.1245], ["S", "8b", 0.0071, 0.1891, 0.7144]], "relaxed_in": "r²SCAN+rVV10", "starting_structure": "a calculated one from the Alexandria database"}, "ground_state": {"method": "r²SCAN+rVV10", "program": "dft", "energy_above_hull_meV_per_atom": 12, "magnetic_order": "none"}, "notes_on_the_results": {"notes": ["Among the atoms of S, Vzz lies along 4 different directions.", "By Löwdin's projections, S's p orbital along the axis of Vzz holds 1.04 electrons, and the two across it 1.73 each on average. These counts move charge from anions to cations, so they compare only between sites with like neighbours, and to about 0.03 electron. In our tests such counts followed large changes of a gradient, but not always those of about 10%.", "Where the asymmetry is near 1, Vzz's sign and axis say little.", "The remaining notes are on the crystal's structure and ground state.", "The crystal lies 12 meV per atom above another structure of this formula, one built by analogy with a form of CsTe, in space group Pbam."]}, "run_times": {"this_property": ["r²SCAN+rVV10 single point with electric field gradients (16 atoms, 72 k-points): 59 s on 4 vCPUs (Intel Xeon).", "r²SCAN+rVV10 single point (16 atoms, 72 k-points): 92 s on 4 vCPUs (Intel Xeon).", "Together these used 10 vCPU-minutes."]}}